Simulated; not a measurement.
{"formula": "RbIn3Cr2O8(OH)6", "space_group": "R-3m", "property": "lattice thermal conductivity", "of": {"temperature_K": 600}, "method": {"name": "the phonons' Boltzmann equation with three-phonon, four-phonon and isotope scattering, and wave-like tunnelling between branches, on forces from r²SCAN", "program": "The DFT code, phono3py 4.13 and FourPhonon 1.3, with our own scripts for the force constants", "known_error": "In our tests near 300 K, some in PBEsol, crystals that were too anharmonic for this method or had imaginary modes came out at 0.3 to 4 times the measured value."}, "notes": ["The crystal is taken as perfectly ordered, and any mixing of its elements on one kind of site, as in a solid solution, would usually lower the conductivity, and greatly if their masses differ widely.", "An element's sites are numbered in the order in which the structure lists them.", "Wavevectors q are in the reciprocal axes of the conventional cell.", "The remaining notes are on the crystal's structure and ground state.", "In a chromate or an alkali metal's vanadate, the gap in r²SCAN can be too wide, as four were by 15 to 23% in our tests."], "caution": "Some of these results are doubtful; see the notes after them.", "structure": {"cell": {"a": 7.836, "c": 18.055}, "sites": [["Rb", "3a", 0, 0, 0], ["In", "9d", 0.5, 0, 0.5], ["Cr", "6c", 0, 0, 0.3142], ["O", "6c", 0, 0, 0.4041], ["O", "18h", 0.1137, 0.8863, 0.7181], ["O", "18h", 0.128, 0.872, 0.1349], ["H", "18h", 0.1385, 0.8615, 0.5512]], "relaxed_in": "r²SCAN", "starting_structure": "a calculated one from the Materials Cloud three-dimensional crystals database, as copied in the data set Massive Atomic Diversity"}, "values": {"conductivity_W_per_m_K": null}, "ground_state": {"method": "r²SCAN", "program": "dft", "energy_above_hull_meV_per_atom": 1, "magnetic_order": "none"}, "notes_on_the_results": {"notes": ["The conductivity isn't settled, since the calculation gives its phonons a mean width of 25.9% of their frequencies, counting none as over 100%, which is too wide for the method, whose limit is 8%. That width may be the method's error, since the crystal has stiff bonds, with phonons up to 3632 cm⁻¹, and where such bonds swing, as in a molecular ion, this method can overstate four-phonon scattering. Without four-phonon scattering, whose calculated rates are unsure once they are so high, the mean width would be 5.6%. The fitted force constants give no imaginary phonon.", "The solution itself came to 1.21 W/(m K), as a mean over directions. That and the figures below may be far off, and count as no values. In our tests, crystals that were too anharmonic mostly came out at 0.4 to 0.9 times their measured conductivities, but CuI at 4 times. The force constants were fitted to the forces in 54 randomly displaced supercells, with Born charges found by perturbation theory with r²SCAN.", "By direction, the solution came to 1.39 W/(m K) in the plane of a and b, and 0.85 along c.", "The heat capacity is 2.77 MJ/(m³ K). In displacements as large as classical thermal motion's, the cubic forces are 26% of the harmonic ones. The strongest bonds set that figure, which says little of a loosely held atom. Over all the modes, most of which carry little heat, the phonons' widths are on average 25.9% of their frequencies, and would be 5.6% without four-phonon scattering. Four-phonon collisions make 34% of the scattering of those that carry the heat.", "Half of the heat is carried by phonons below 45 cm⁻¹, and nine tenths below 151, in a spectrum that reaches 3632 and whose widest gap runs from 1042 to 3602. Half is carried by free paths of over 7.0 nm, in modes that hold 0.43% of the heat capacity. Half is carried by phonons that are faster than 2.1 km/s, and half by those that live longer than 2.4 ps. These medians follow whichever modes still carry the heat, so more scattering can raise them.", "By frequency, in steps of 50 cm⁻¹ from zero, the shares of the heat are 62, 25, 3, 2, 1, 0, 1 and 1%, with 5% above 400. By branch, counted from the lowest at each wavevector, the first 6 carry 20, 29, 28, 3, 2 and 1%, and the other 72 together 17%.", "These are the 8 modes with the largest shares of the heat on this mesh of 225 wavevectors, each with its number of equivalent wavevectors, its frequency, speed and lifetime, and their joint share: branch 2 at q = (1/5, 0, 0), ×6, 27 cm⁻¹, 2.2 km/s, 14 ps, 10.8%; branch 3 at q = (1/5, 0, 0), ×6, 48 cm⁻¹, 4.3 km/s, 2.4 ps, 6.9%; branch 3 at q = (0, 0, 1/3), ×2, 21 cm⁻¹, 3.3 km/s, 19 ps, 6.2%; branch 1 at q = (1/5, 0, 0), ×6, 22 cm⁻¹, 2.2 km/s, 6.7 ps, 5.3%; branch 2 at q = (1/5, 0, 1/3), ×6, 30 cm⁻¹, 2.0 km/s, 8.0 ps, 4.1%; branch 3 at q = (1/5, 0, 1/3), ×6, 51 cm⁻¹, 4.0 km/s, 1.8 ps, 3.6%; branch 1 at q = (0, 1/5, 1/3), ×6, 27 cm⁻¹, 2.1 km/s, 6.7 ps, 3.5%; branch 1 at q = (1/5, 0, 1/3), ×6, 27 cm⁻¹, 2.1 km/s, 5.7 ps, 3.2%. The modes nearest Γ also stand for the longer waves that the mesh misses, so their shares, and those of the lowest frequencies, depend on the mesh. The four-phonon rates are sampled at random, so the lifetime and share of a mode that is scattered mostly that way can be far off.", "It would be 26% higher without four-phonon scattering, the same with one isotope of each element, and the same by relaxation times, which treat every collision as resisting the flow. Tunnelling between modes gives 63% of it, or 0.76 W/(m K), which is left out of the shares of the heat above. Our own correction for the longest sound waves, which phono3py's mesh samples poorly, gives 7% of the conductivity. In grains of 100 nm, whose walls scatter every phonon, it is 1.15 W/(m K), or 95% as much. That includes 0.76 W/(m K) of tunnelling, which was calculated again with the walls' scattering added to the modes' widths. Of the heat in those grains, tunnelling aside, half is carried below 48 cm⁻¹ and nine tenths below 176, and the lowest three branches carry 74%. With tunnelling, the conductivity within such a grain is 1.33 W/(m K) along a, 1.33 along b and 0.79 along c. Tunnelling isn't calculated again for the mean values without four-phonon scattering and with one isotope of each element, but is held at 0.76 W/(m K).", "By the fitted force constants, the lowest optical mode at Γ is 61 cm⁻¹, with 58% of its kinetic energy on Rb, 27% on In and 12% on O; and the lowest mode of the waves that double the cell, at q = (1/2, 0, 1/2), is 39 cm⁻¹, moving the atoms mostly perpendicular to c, with 40% of its kinetic energy on In, 31% on Rb and 25% on O (13% on O2 and 12% on O3). Under 40 cm⁻¹ the fit can be off by tens of cm⁻¹, and can hide a weak instability. A mode can be low because its atoms are heavy, so these shares needn't show which atom is held most loosely.", "At 600 K its phonons are strongly damped. Heat then also shifts their frequencies, which is left out, and can change the value by a third or more. The widths and the four-phonon share may be too high, and the conductivity too low, since the crystal has stiff bonds, with phonons up to 3632 cm⁻¹, and where such bonds swing, as in a molecular ion, this method can overstate four-phonon scattering. Hydrogen's zero-point motion is large, and its effect on the force constants is left out. In our test, r²SCAN gave LiH 1.5 times its measured conductivity, and NaH 3 times a pressed pellet's.", "A separate calculation of its harmonic spectrum, by frozen waves, found no imaginary mode at its own wavevectors."]}, "run_times": {"this_property": ["Drawing of randomly displaced supercells: 2 s on 4 vCPUs (AMD EPYC).", "r²SCAN single point, 58 runs: from 4 s (104 atoms, 2 k-points) to 24 s (130 atoms, 6 k-points) on 16 vCPUs (AMD EPYC), summing to 11 min.", "r²SCAN DFPT permittivity and Born charges with their ground state (26 atoms, 4×4×4 k-mesh, further k-points of its own for the field's response): 15 s on 16 vCPUs (AMD EPYC).", "phono3py and FourPhonon, phonon Boltzmann transport with three-phonon scattering and randomly sampled four-phonon processes, after a fit of force constants to given forces (26 atoms, 225 three-phonon q-points): 3.9 min on 16 vCPUs (AMD EPYC).", "Together these used 4.1 vCPU-hours."]}}